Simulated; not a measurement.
{"formula": "CrMnB4", "space_group": "Immm", "property": "relaxed structure and formation energy", "method": {"name": "r²SCAN", "program": "dft", "known_error": "On magnetic metals in our tests, it missed measured formation enthalpies by 0.08 eV per atom and volumes by 2% on average. Its competing phases and elements may have used any of our builds. Put on one zero, their energies agreed within 0.13 meV per atom in nine of ten, but about one magnetic run in fifty ended in another state."}, "notes": ["A learned potential took the relaxation's first steps, and DFT finished it. No distortion of lower symmetry was looked for, except any that an order of spins or orbitals brings, so the crystal may be unstable against one.", "The hull is built from a list of measured and predicted phases of these elements, in the same method. Most of those were relaxed by a learned potential and then loosely by DFT, which in a few left the potential's cell as it was.", "In our tests the cohesive energies of 22 transition metals missed by 0.4 eV per atom on average, and a compound carries its elements' errors in proportion.", "The states at the Fermi level are averaged over about 0.1 eV.", "Our list of phases has no other structure of this formula, so none was compared.", "r²SCAN puts the magnetic metals Cr, Fe and Co too low in energy beside many of their compounds, so one that has been made can seem unstable, most of all where that element is among its competing phases. In our tests, the formation energies of CoSb, Co₂P, Zr₂Co, HfCo₂, FeGe, FeSi and Cr₃Si lay about 0.1 to 0.2 eV per atom above measured ones, but those of Pt's alloys with Cr or Fe (CrPt₃, FePt, FePt₃ and Fe₃Pt) lay about as far below.", "r²SCAN can give a metal moments that are too large, or that the real one lacks, and can choose the wrong order."], "values": {"formation_energy_eV_per_atom": -0.35, "energy_above_hull_meV_per_atom": 9, "cohesive_energy_eV_per_atom": 5.6, "band_gap_eV": 0.0, "states_at_fermi_level_per_eV_per_atom": 0.27, "unenhanced_sommerfeld_coefficient_mJ_per_K2_per_mol_of_atoms": 0.64, "density_g_per_cm3": 5.27, "volume_Å3_per_atom": 7.89, "magnetic_order": "antiferromagnetic", "kind_of_order_is_decided_in_this_method": true, "net_moment_μB_per_formula_unit": 0.0, "dimensions_of_bonding": 3, "is_polar": false, "nearest_neighbours_Å": {"B–B": 1.74, "Cr–B": 2.29, "Mn–B": 2.3}, "neighbours": {"Cr": "12 B (8 at 2.29 and 4 at 2.31 Å), 2 Cr at 3.00 Å and 6 Mn (4 at 3.01 and 2 at 3.02 Å)", "Mn": "12 B (4 at 2.30 and 8 at 2.31 Å), 2 Mn at 3.00 Å and 6 Cr (4 at 3.01 and 2 at 3.02 Å)", "B": "3 B at 1.74 Å, 3 Cr (2 at 2.29 and 1 at 2.31 Å) and 3 Mn (1 at 2.30 and 2 at 2.31 Å)"}, "lowest_mixture_of_other_formulas": [{"formula": "CrB4", "space_group": "Pnnm", "share_of_atoms": 0.417, "formation_energy_eV_per_atom": -0.271, "structure_is_from": "the Materials Project"}, {"formula": "CrMnB3", "space_group": "Cmcm", "share_of_atoms": 0.417, "formation_energy_eV_per_atom": -0.403, "structure_is_from": "OQMD"}, {"formula": "MnB", "space_group": "Pnma", "share_of_atoms": 0.167, "formation_energy_eV_per_atom": -0.468, "structure_is_from": "the Materials Project"}], "energy_above_that_mixture_meV_per_atom": 9}, "structure": {"cell": {"a": 3.003, "b": 5.218, "c": 6.04}, "sites": [["Cr", "2a", 0, 0, 0], ["Mn", "2c", 0.5, 0.5, 0], ["B", "8l", 0, 0.3334, 0.2513]], "relaxed_in": "r²SCAN", "before_relaxation": {"source": "a calculated one from the Open Quantum Materials Database", "space_group": "Immm", "cell": {"a": 2.969, "b": 5.186, "c": 5.965}, "sites": [["Cr", "2a", 0, 0, 0], ["Mn", "2c", 0.5, 0.5, 0], ["B", "8l", 0, 0.3332, 0.2507]]}}, "notes_on_the_results": {"notes": ["The formation energy is relative to antiferromagnetic bcc Cr, antiferromagnetic δ-Mn (lower in r²SCAN than its usual form) and α-rhombohedral B.", "Its electrons could fill whole bands, but these overlap the next by at least 1.21 eV."]}, "run_times": {"relaxation_and_ground_state": ["The learned potential PET-OMat, first guess at the structure, which DFT may not use (6 atoms): 11 s on 4 vCPUs (AMD EPYC).", "r²SCAN single point, 11 runs: from 6 s (6 atoms, 720 k-points, light settings) to 16 s (12 atoms, 360 k-points, spin-polarised, light settings) on 4 vCPUs (Intel Xeon), summing to 2.1 min.", "r²SCAN single point, 10 runs (spin-polarised): from 3 s (12 atoms, 360 k-points, light settings) to 19 s (12 atoms, 384 k-points, light settings) on 16 vCPUs, summing to 97 s.", "r²SCAN relaxation, 3 runs (spin-polarised): from 22 s (6 atoms, 1,029 k-points, 6 steps) to 23 s (12 atoms, 396 k-points, 7 steps) on 16 vCPUs, summing to 68 s.", "r²SCAN single point with band energies (12 atoms, 896 k-points, bands at 390 k-points, spin-polarised): 12 s on 16 vCPUs (AMD EPYC).", "Together these used 56 vCPU-minutes."]}}